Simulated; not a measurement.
{"fragment": "SiH2I", "formula": "SiH2I", "covered_by": "PF3*, 3 in the cell, or 2.9 a nm²", "face": "δ-Ni₂Si(100)", "about": "Part of a network of reactions for the thermal atomic layer deposition of Ni2Si on itself. The slab was cut from the crystal at rev-vdW-DF2's lattice (a = 5.016, b = 3.715, c = 7.040 Å), and is 6.9 Å thick, with its lowest 44% of atoms held and Ni outermost. In rev-vdW-DF2 it had the lowest surface energy, by only 1 to 3%, of 57 endings of 9 low-index faces that aren't polar, each in its smallest cell, at chemical potentials midway between those of the film's equilibria with its two neighbouring solids. In rev-vdW-DF2's tests of this slab with Cl, CO and an adatom, a finer k-mesh than the energies' moved an energy of adsorption by up to 0.007 eV (0.5%), a wider cell (where the site was the same) by 0.009 eV (0.7%), and more held layers by 0.07 eV (5.0%), where the percentages are of those energies' mean size. The film is taken to be this form of the crystal, though it may grow in another, or be amorphous.", "method": "Plane-wave PAW DFT in our DFT code. rev-vdW-DF2 made the structures and vibrations, from starts that learned potentials proposed, and r²SCAN+rVV10, optB88-vdW and RPBE are single points on those structures. optB88-vdW is close kin to rev-vdW-DF2, so their agreement shows little. RPBE has no dispersion, so it binds large fragments too weakly, to the slab and to each other. A star marks what is adsorbed. Energies are electronic, with no zero-point energy unless they say so. PET-MAD ran with D3 dispersion. The slab is Ni48Si24, with its lowest 32 atoms held, in a cell of 1.05 nm² by 22.5 Å, with a dipole correction. Its k-mesh is 2×2 shifted for structures and 3×3 for energies, which are extrapolated from a Gaussian smearing of 0.2 eV. Each energy had a search for lower electronic states. rev-vdW-DF2's also tested for a magnet, and the other methods have spin only where it found one. In a bond or a structure the slab's atoms are marked (s) and the layer's (l), and z is from the slab's highest atom under the layer alone. Atoms count as bonded within 1.22 times the sum of their covalent radii plus 0.1 Å, and hollows of different stacking aren't told apart. Wavenumbers are with the slab held still, so by the reduced mass the stretch of a bond to one of its atoms is too low, by up to about half where that atom is much the lighter. The layer is held still too, so the stretch of a heavy atom's bond to one of its light atoms can be several times too low. The layer's copies are spectators, and whatever the equation names is added to them. Every structure has that same count, which stay whole on the slab but are arranged anew, and its energy is taken against the layer alone, as its own search arranged it, which needn't be the lowest way. What is added can squeeze the spectators into the rest of a small cell, which can cost more than on a wide face at this coverage. Only a metal atom that is added, bare or in a complex, may bond to spectators, and not if one of its ligands is their like. Any other bond to one counts as another species, and so as another step. Whether such a layer would form, or last at a process's temperature, isn't tested here.", "the_layer_alone_in_rev-vdW-DF2": {"copies_by_their_bonds": {"P to 1 Ni": 3}}, "known_errors": ["Against 9 binding energies of H, O and small molecules on Ru, Rh and Ir, derived from measurements, the mean absolute error was 0.33 eV (29% of the mean size) in rev-vdW-DF2, 0.49 (43%) in r²SCAN+rVV10, 0.33 (29%) in optB88-vdW and 0.29 (25%) in RPBE. In rev-vdW-DF2, all of them were too strong. RPBE's error is mostly that of NH₃ and two alkanes, which it binds too weakly or not at all. In rev-vdW-DF2, 7 differences between them of over 0.2 eV (0.61 on average) were 25% off, and 100% had the right sign. So rev-vdW-DF2 missed our pass mark (0.2 eV and 25%, with differences under 50% off and 85% right in sign). Trends between faces are barely tested. No measured case had a halogen, a precursor or a large ligand, or was on Mo or a compound.", "That check is of clean faces. Among spectators only two values were checked, water's binding among O on Ru and CO's barrier to burning among O on Rh (with 0.44 of a layer, against the measured 0.5), and the mean absolute error was 0.18 eV (20% of the mean size) in rev-vdW-DF2, 0.33 (37%) in r²SCAN+rVV10, 0.18 (21%) in optB88-vdW and 0.27 (30%) in RPBE. These are too few for a pass.", "A lower arrangement may exist. A fragment that is no step's reactant has seldom had such a start.", "Of 161 random states and tops on covered faces, a search twice as long from another seed found one lower by over 0.1 eV for 29 (18%), by 1.12 eV at most, and only a higher one for 25. It found one for 1 of the 2 that had none.", "In 14 random cases with no spin in the narrower cells, VASP's r²SCAN+rVV10 gave the saddles' heights over their two ends within 0.008 eV of this program's on average (1.0% of their mean size), and 0.04 eV at worst."], "search": "The learned potential PET-MAD relaxed 64 starts, and then 32 changes to the lowest. Some were set aside, as it broke up (2 starts); a spectator broke up (2 starts). Another learned potential relaxed the lowest again. DFT relaxed 5 of the proposed structures.", "reaction": "SiH4(g) + HI(g) → SiH2I* + 1.5 H2(g)", "its_energy_eV": {"covered": {"rev-vdW-DF2": -2.58, "r²SCAN+rVV10": -2.76, "optB88-vdW": -2.54, "RPBE": -1.41, "range": "1.35 eV, 58% of their mean size (0.22 eV without RPBE)", "signs": "agree"}, "clean": {"rev-vdW-DF2": -2.98, "r²SCAN+rVV10": -3.35, "optB88-vdW": -2.78, "RPBE": -2.1}}, "rise_from_the_clean_face_eV": {"rev-vdW-DF2": 0.4, "r²SCAN+rVV10": 0.59, "optB88-vdW": 0.24, "RPBE": 0.69, "range": "0.45 eV, 94% of their mean size (0.35 eV without RPBE)", "signs": "agree"}, "in_rev-vdW-DF2": {"bonded": "Si to 2 Ni; H to 1 Ni; I to 2 Ni", "bonded_on_the_clean_face": "Si to 3 Ni; H to 1 Ni; I to 1 Ni", "bonds_to_the_slab_Å": {"Si1–Ni(s)": [2.23, 2.26], "H3–Ni(s)": [1.62], "I4–Ni(s)": [2.65, 2.69]}, "own_bonds_Å": {"Si1–H2": 1.5, "Si1–H3": 1.68, "Si1–I4": 2.68}, "bader_charge_e": 0.19, "bader_charges_e": {"Si1": 1.52, "H2": -0.6, "H3": -0.49, "I4": -0.24}, "work_function_eV": {"the_layer_alone": 5.45, "with_it": 5.14}, "wavenumbers_cm-1": "50 74 99 201 218 318 465 566 637 1138 1533 2123", "to_the_nearest_spectators_Å": ["Si1–F(l) 3.43", "I4–F(l) 3.44", "Si1–F(l) 3.88"], "structure_Å": "Si1 0.00 0.00 1.41; H2 -0.05 0.66 2.75; H3 -1.29 -1.07 1.56; I4 1.90 -1.81 1.93; Ni(s) 0.24 0.94 -0.60; Ni(s) -1.49 -0.90 -0.03; Ni(s) 2.92 -1.59 -0.55; Ni(s) 1.17 -3.37 -0.08; F(l) -2.95 0.88 2.91; F(l) 2.50 -5.10 2.71; F(l) -0.89 3.63 2.45"}, "doubts": ["Some of these results are doubtful; see the notes after them."], "notes_on_the_results": {"doubts": ["SiH2I* on the clean face has a pose 0.11 eV lower in rev-vdW-DF2 that counts as broken, though its Si–I distance is only 3.35 Å, so its energy depends on where a bond is taken to end.", "In rev-vdW-DF2 1 of 6 starts of SiH2I* on the clean face didn't stay as they were. The lowest of those became SiH2* + I*, 0.11 eV below the given state, which may be short-lived."]}, "run_times": ["a search for a fragment's layers with the learned potential PET-MAD (120 atoms): 4,139 s on 16 vCPUs (AMD EPYC).", "anneals by molecular dynamics, and relaxations with a learned potential, and not DFT (84 atoms): 119 s on one shared H100.", "relaxations with a learned potential, and not DFT, 2 runs (84 to 88 atoms): 1 to 2 s each on one shared H100.", "rev-vdW-DF2 relaxation of a slab in our DFT code, 10 runs (84 to 88 atoms): 89 to 245 s each on 16 vCPUs (AMD EPYC, Intel Xeon).", "rev-vdW-DF2 single point on a slab in our DFT code, with a search for lower electronic states, 4 runs (84 to 88 atoms): 38 to 401 s each on 16 vCPUs (AMD EPYC, Intel Xeon).", "a search for a fragment's poses with the learned potential PET-MAD (76 atoms): 509 s on 16 vCPUs (Intel Xeon).", "a search for a fragment's poses among spectators with the learned potential PET-MAD (88 atoms): 878 s on 16 vCPUs (Intel Xeon).", "r²SCAN+rVV10 single point on a slab in our DFT code, with a search for lower electronic states, 2 runs (84 to 88 atoms): 134 to 178 s each on 16 vCPUs (AMD EPYC).", "optB88-vdW single point on a slab in our DFT code, with a search for lower electronic states, 2 runs (84 to 88 atoms): 45 to 66 s each on 16 vCPUs (AMD EPYC).", "RPBE single point on a slab in our DFT code, with a search for lower electronic states, 2 runs (84 to 88 atoms): 46 to 47 s each on 16 vCPUs (AMD EPYC, Intel Xeon).", "rev-vdW-DF2 force constants of an adsorbate by finite differences in our DFT code (88 atoms): 427 s on 16 vCPUs (Intel Xeon)."]}